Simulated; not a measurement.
{"formula": "Tl2BiFeO6", "space_group": "C2/c", "property": "magnetic ground state among collinear orders", "method": {"name": "r²SCAN+U (U = 2.5 eV on Fe)", "program": "dft", "known_error": "On oxides and halides with a U in our tests, it told rightly whether a magnet has a net moment or is an antiferromagnet in 158 of 184, missed measured ordered moments by 0.3 μB on average, and gave an order to 10 of 11 that really have none. Its competing phases and elements may have used any of our builds. Put on one zero, their energies agreed within 0.13 meV per atom in nine of ten, but about one magnetic run in fifty ended in another state."}, "notes": ["The moments are spins alone, and a site's is that within a sphere whose radius is about 0.4 of its atom's shortest bond.", "A label such as O1 counts that element's sites, in the structure's order.", "The values with spin–orbit coupling rest on a further run, with no atom moved and the spins started along c. All the others leave it out.", "In our tests on oxides, the gap in r²SCAN with a U missed measured ones by 0.5 eV on average, and was about as often too wide as too narrow."], "caution": "Some of these results are doubtful; see the notes after them.", "structure": {"cell": {"a": 10.368, "b": 10.114, "c": 5.769, "beta": 94.24}, "sites": [["Tl", "8f", 0.1851, 0.1048, 0.3047], ["Bi", "4e", 0, 0.3975, 0.25], ["Fe", "4e", 0, 0.7808, 0.25], ["O", "8f", 0.0966, 0.2462, 0.0689], ["O", "8f", 0.1124, 0.3651, 0.6073], ["O", "8f", 0.1267, 0.0851, 0.6559]], "relaxed_in": "r²SCAN+U (U = 2.5 eV on Fe)", "starting_structure": "a calculated one from the Alexandria database"}, "values": {"magnetic_order": "antiferromagnetic", "kind_of_order_is_decided_in_this_method": true, "net_moment_μB_per_formula_unit": 0.0, "site_moments_μB": {"Fe": [3.98, -3.98], "O1": [0.06, -0.06], "O2": [0.05, -0.05], "O3": [0.07, -0.07]}, "with_spin_orbit": {"sizes_of_spin_moments_μB": {"Fe": 3.98}}, "without_it_on_the_same_k_points": {"sizes_of_spin_moments_μB": {"Fe": 3.98}}, "list_of_orders": [{"order": "the ground state's order (spins opposed in half of the Fe–Fe pairs at 5.29 Å, half at 5.77 Å and half at 7.24 Å)", "energy_meV_per_magnetic_atom": -21}, {"order": "spins opposed in all of the Fe–Fe pairs at 5.29 Å, half at 5.77 Å and none at 7.24 Å", "energy_meV_per_magnetic_atom": -18.5}, {"order": "spins opposed in half of the Fe–Fe pairs at 5.29 Å, 3/4 at 5.77 Å and all at 7.24 Å", "energy_meV_per_magnetic_atom": -17.8}, {"order": "spins opposed in none of the Fe–Fe pairs at 5.29 Å, half at 5.77 Å and all at 7.24 Å", "energy_meV_per_magnetic_atom": -17.1}, {"order": "parallel spins", "energy_meV_per_magnetic_atom": 0}]}, "ground_state": {"method": "r²SCAN+U", "program": "dft", "energy_above_hull_meV_per_atom": 126}, "notes_on_the_results": {"notes": ["By their coarse meshes of k-points, the list's energies can be several meV off.", "Spins are opposed in half of the Fe–Fe pairs at 5.29 Å and in half at 5.77 Å. The spins form alternating (1 1 −1) layers, 4.6 Å apart.", "This is the lowest state found from 11 collinear starts. The list's distances and energies, per Fe, are from rougher runs with fewer k-points, on the structure relaxed from parallel spins. With the full k-points, and relaxed only where that promised a gain, this state lies 20 meV per Fe below parallel spins. Relaxing this order promised next to no gain, so its structure is the one to which the parallel start relaxed. The list leaves out further states, from −13.4 up."]}}